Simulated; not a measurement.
{"material": "amorphous Al₀.₆Hf₀.₄O₁.₄₆N₀.₁₆ on GaN", "family": "amorphous insulators on GaN and silicon carbide", "design": {"channel": "GaN", "host": "Al", "guest": "Hf", "share": 0.4, "nitrogen": 0.1}, "what": "one periodic stack of amorphous Al₀.₆Hf₀.₄O₁.₄₆N₀.₁₆ and GaN(0001), with two interfaces", "formula": "Al27Ga120Hf18H18N127O75", "method": "Quenched from the melt with the learned potential PET-MAD, and partly relaxed in r²SCAN with the channel's inner planes held. The barriers use this stack's line-up, HSE06 edges for the channel, and dielectric-dependent PBE0 edges for the vibrating glass. The channel is two mirrored halves, whose backs are capped with hydrogen and face each other across a gap.", "check_against_measurements": {"summary": "Barriers for holes were compared with 18 photoemission values from three groups, mostly of simple oxides on GaN. A change of insulator within one group's values was 0.63 eV off, against 1.03 eV for predicting no change, but among the metal oxides alone it was hardly better than predicting no change. Barriers for electrons failed the same check (1.6 eV off, no better than no change), and oxynitrides, the interface's own dipole and the other properties are unchecked.", "properties": {"barrier for holes": {"bar": "missed, with an error in a change of 0.63 eV, where 0.5 was allowed and predicting no change gives 1.03", "least_change_taken_as_resolved": "0.65 eV"}}, "failed": {"barrier for electrons": "an error in a change of 1.63 eV, against a bar of 0.50 and 1.60 for predicting no change"}}, "known_limit": "Against 12 measured cases on GaN and SiC, ten of this method's conduction edges were within about 0.8 eV, as often high as low. MgO's was about 3 eV too low, and that of an oxide of Al and Ti 1.5 eV too high. So a change in the barrier for electrons between insulators was no better than predicting none.", "caveats": ["By our own rule, a cell is partly crystallised if its cations' strongest Bragg peak is over half a perfect crystal's. Glassy ones have 0.15 to 0.4 of it, and some lie between.", "The hybrid's gaps of these glasses can miss those of real films by about 2 eV either way. Silica's is 9.9 eV against a measured 8.9 (Afanas'ev and Stesmans, 2000), and MgO's barriers on GaN are 2.3 eV for holes and 0.1 for electrons, against a measured 1.2 and 2.8 (Supardan and colleagues, 2019)."], "against_photoemission": "This very pair wasn't compared. In the check's Al₂O₃ on GaN, the insulator's conduction edge over the channel's valence edge is 0.13 eV above the median of 3 series of measurements (whose values span 0.8 eV), and the barrier for holes is within 0.1 eV of the median of 2 series of measurements (whose values span 0.8 eV). In the check's Al₀.₆₄Ti₀.₃₆O₁.₆₈ on GaN, the insulator's conduction edge over the channel's valence edge is 1.55 eV above one group's measured value, and the barrier for holes is 0.66 eV above one group's measured value. Nitrogen moves the valence edge, and this design may miss by another amount.", "quench_ps": 13.8, "partly_crystallised": false, "strongest_bragg_peak_of_the_cations": 0.232, "barriers_ev": {"electrons": 1.805, "holes": 1.154}, "r2scan_gap_at_one_k_point_ev": 2.369, "largest_force_left_ev_angstrom": 0.164, "structure_from_learned_potential": {"lattice_angstrom": [[9.567, 5.524, 0.0], [-9.567, 5.524, 0.0], [0.0, 0.0, 45.694]], "sites_fractional": [["Ga", 0.0061, 0.4993, 0.6156], ["Ga", 0.1734, 0.8349, 0.6119], ["Ga", 0.0085, 0.006, 0.6158], ["Ga", 0.1754, 0.3362, 0.6126], ["Ga", 0.3386, 0.667, 0.6126], ["Ga", 0.3369, 0.1683, 0.6139], ["Ga", 0.5068, 0.5051, 0.6126], ["Ga", 0.6758, 0.8346, 0.6135], ["Ga", 0.5051, 0.0048, 0.6147], ["Ga", 0.6732, 0.3311, 0.6156], ["Ga", 0.8372, 0.6637, 0.6137], ["Ga", 0.8391, 0.1675, 0.6115], ["N", 0.1695, 0.6654, 0.5994], ["N", 0.3391, 0.0032, 0.5991], ["N", 0.1716, 0.1685, 0.5995], ["N", 0.339, 0.5013, 0.5986], ["N", 0.5072, 0.8372, 0.6013], ["N", 0.5071, 0.3353, 0.6015], ["N", 0.6744, 0.6688, 0.5988], ["N", 0.8411, 0.0013, 0.5994], ["N", 0.6714, 0.1669, 0.5996], ["N", 0.8388, 0.4976, 0.6003], ["N", 0.0037, 0.8356, 0.6016], ["N", 0.0072, 0.3357, 0.5995], ["Ga", 0.1663, 0.6657, 0.557], ["Ga", 0.3345, 0.0008, 0.5569], ["Ga", 0.1668, 0.1665, 0.5571], ["Ga", 0.3338, 0.4999, 0.5565], ["Ga", 0.5013, 0.8344, 0.5577], ["Ga", 0.5012, 0.3334, 0.5578], ["Ga", 0.6678, 0.6671, 0.5567], ["Ga", 0.8347, 1.0, 0.557], ["Ga", 0.6668, 0.1668, 0.5571], ["Ga", 0.8341, 0.4992, 0.5576], ["Ga", 0.0, 0.834, 0.5577], ["Ga", 0.0012, 0.3344, 0.557], ["N", 0.0, 0.5, 0.5432], ["N", 0.1667, 0.8333, 0.5432], ["N", 0.0, 0.0, 0.5432], ["N", 0.1667, 0.3333, 0.5432], ["N", 0.3333, 0.6667, 0.5432], ["N", 0.3333, 0.1667, 0.5432], ["N", 0.5, 0.5, 0.5432], ["N", 0.6667, 0.8333, 0.5432], ["N", 0.5, 0.0, 0.5432], ["N", 0.6667, 0.3333, 0.5432], ["N", 0.8333, 0.6667, 0.5432], ["N", 0.8333, 0.1667, 0.5432], ["Ga", 0.0, 0.5, 0.5004], ["Ga", 0.1667, 0.8333, 0.5004], ["Ga", 0.0, 0.0, 0.5004], ["Ga", 0.1667, 0.3333, 0.5004], ["Ga", 0.3333, 0.6667, 0.5004], ["Ga", 0.3333, 0.1667, 0.5004], ["Ga", 0.5, 0.5, 0.5004], ["Ga", 0.6667, 0.8333, 0.5004], ["Ga", 0.5, 0.0, 0.5004], ["Ga", 0.6667, 0.3333, 0.5004], ["Ga", 0.8333, 0.6667, 0.5004], ["Ga", 0.8333, 0.1667, 0.5004], ["N", 0.1667, 0.6667, 0.4863], ["N", 0.3333, 1.0, 0.4863], ["N", 0.1667, 0.1667, 0.4863], ["N", 0.3333, 0.5, 0.4863], ["N", 0.5, 0.8333, 0.4863], ["N", 0.5, 0.3333, 0.4863], ["N", 0.6667, 0.6667, 0.4863], ["N", 0.8333, 1.0, 0.4863], ["N", 0.6667, 0.1667, 0.4863], ["N", 0.8333, 0.5, 0.4863], ["N", 0.0, 0.8333, 0.4863], ["N", 1.0, 0.3333, 0.4863], ["Ga", 0.1667, 0.6667, 0.4435], ["Ga", 0.3333, 1.0, 0.4435], ["Ga", 0.1667, 0.1667, 0.4435], ["Ga", 0.3333, 0.5, 0.4435], ["Ga", 0.5, 0.8333, 0.4435], ["Ga", 0.5, 0.3333, 0.4435], ["Ga", 0.6667, 0.6667, 0.4435], ["Ga", 0.8333, 1.0, 0.4435], ["Ga", 0.6667, 0.1667, 0.4435], ["Ga", 0.8333, 0.5, 0.4435], ["Ga", 0.0, 0.8333, 0.4435], ["Ga", 1.0, 0.3333, 0.4435], ["N", 0.0, 0.5, 0.4295], ["N", 0.1667, 0.8333, 0.4295], ["N", 0.0, 0.0, 0.4295], ["N", 0.1667, 0.3333, 0.4295], ["N", 0.3333, 0.6667, 0.4295], ["N", 0.3333, 0.1667, 0.4295], ["N", 0.5, 0.5, 0.4295], ["N", 0.6667, 0.8333, 0.4295], ["N", 0.5, 0.0, 0.4295], ["N", 0.6667, 0.3333, 0.4295], ["N", 0.8333, 0.6667, 0.4295], ["N", 0.8333, 0.1667, 0.4295], ["Ga", 0.0, 0.5, 0.3867], ["Ga", 0.1667, 0.8333, 0.3867], ["Ga", 0.0, 0.0, 0.3867], ["Ga", 0.1667, 0.3333, 0.3867], ["Ga", 0.3333, 0.6667, 0.3867], ["Ga", 0.3333, 0.1667, 0.3867], ["Ga", 0.5, 0.5, 0.3867], ["Ga", 0.6667, 0.8333, 0.3867], ["Ga", 0.5, 0.0, 0.3867], ["Ga", 0.6667, 0.3333, 0.3867], ["Ga", 0.8333, 0.6667, 0.3867], ["Ga", 0.8333, 0.1667, 0.3867], ["N", 0.1667, 0.6667, 0.3727], ["N", 0.3333, 1.0, 0.3727], ["N", 0.1667, 0.1667, 0.3727], ["N", 0.3333, 0.5, 0.3727], ["N", 0.5, 0.8333, 0.3727], ["N", 0.5, 0.3333, 0.3727], ["N", 0.6667, 0.6667, 0.3727], ["N", 0.8333, 1.0, 0.3727], ["N", 0.6667, 0.1667, 0.3727], ["N", 0.8333, 0.5, 0.3727], ["N", 0.0, 0.8333, 0.3727], ["N", 1.0, 0.3333, 0.3727], ["H", 0.3333, 1.0, 0.3503], ["H", 0.1667, 0.1667, 0.3503], ["H", 0.3333, 0.5, 0.3503], ["H", 0.5, 0.8333, 0.3503], ["H", 0.6667, 0.6667, 0.3503], ["H", 0.6667, 0.1667, 0.3503], ["H", 0.8333, 0.5, 0.3503], ["H", 0.0, 0.8333, 0.3503], ["H", 1.0, 0.3333, 0.3503], ["Ga", 0.9933, 0.4976, 0.9977], ["Ga", 0.1599, 0.8302, 0.9984], ["Ga", 0.9915, 0.9986, 0.0019], ["Ga", 0.1623, 0.3365, 0.9984], ["Ga", 0.3294, 0.6667, 0.9973], ["Ga", 0.3319, 0.1709, 0.9986], ["Ga", 0.4971, 0.5022, 0.0032], ["Ga", 0.6593, 0.838, 0.0013], ["Ga", 0.4958, 0.9993, 0.9978], ["Ga", 0.662, 0.3317, 0.0028], ["Ga", 0.8277, 0.667, 0.0016], ["Ga", 0.8298, 0.1678, 0.0001], ["N", 0.1609, 0.6647, 0.0124], ["N", 0.3265, 0.0009, 0.0117], ["N", 0.1627, 0.1681, 0.0123], ["N", 0.3282, 0.5, 0.0138], ["N", 0.491, 0.832, 0.0148], ["N", 0.4949, 0.333, 0.0152], ["N", 0.6636, 0.6704, 0.0153], ["N", 0.8284, 0.001, 0.0156], ["N", 0.6616, 0.1647, 0.0143], ["N", 0.8306, 0.5012, 0.014], ["N", 0.9969, 0.8334, 0.0144], ["N", 0.998, 0.3359, 0.0134], ["Ga", 0.1663, 0.6663, 0.0556], ["Ga", 0.3327, 0.0, 0.0556], ["Ga", 0.1669, 0.1676, 0.0561], ["Ga", 0.332, 0.5006, 0.0566], ["Ga", 0.4983, 0.8329, 0.0566], ["Ga", 0.499, 0.3328, 0.0575], ["Ga", 0.6668, 0.6678, 0.0575], ["Ga", 0.8324, 0.0001, 0.0575], ["Ga", 0.6658, 0.1651, 0.0568], ["Ga", 0.8342, 0.5004, 0.0569], ["Ga", 0.0005, 0.8334, 0.057], ["Ga", 0.0, 0.334, 0.0562], ["N", 0.0, 0.5, 0.0708], ["N", 0.1667, 0.8333, 0.0708], ["N", 0.0, 0.0, 0.0708], ["N", 0.1667, 0.3333, 0.0708], ["N", 0.3333, 0.6667, 0.0708], ["N", 0.3333, 0.1667, 0.0708], ["N", 0.5, 0.5, 0.0708], ["N", 0.6667, 0.8333, 0.0708], ["N", 0.5, 0.0, 0.0708], ["N", 0.6667, 0.3333, 0.0708], ["N", 0.8333, 0.6667, 0.0708], ["N", 0.8333, 0.1667, 0.0708], ["Ga", 0.0, 0.5, 0.1137], ["Ga", 0.1667, 0.8333, 0.1137], ["Ga", 0.0, 0.0, 0.1137], ["Ga", 0.1667, 0.3333, 0.1137], ["Ga", 0.3333, 0.6667, 0.1137], ["Ga", 0.3333, 0.1667, 0.1137], ["Ga", 0.5, 0.5, 0.1137], ["Ga", 0.6667, 0.8333, 0.1137], ["Ga", 0.5, 0.0, 0.1137], ["Ga", 0.6667, 0.3333, 0.1137], ["Ga", 0.8333, 0.6667, 0.1137], ["Ga", 0.8333, 0.1667, 0.1137], ["N", 0.1667, 0.6667, 0.1277], ["N", 0.3333, 1.0, 0.1277], ["N", 0.1667, 0.1667, 0.1277], ["N", 0.3333, 0.5, 0.1277], ["N", 0.5, 0.8333, 0.1277], ["N", 0.5, 0.3333, 0.1277], ["N", 0.6667, 0.6667, 0.1277], ["N", 0.8333, 1.0, 0.1277], ["N", 0.6667, 0.1667, 0.1277], ["N", 0.8333, 0.5, 0.1277], ["N", 0.0, 0.8333, 0.1277], ["N", 1.0, 0.3333, 0.1277], ["Ga", 0.1667, 0.6667, 0.1705], ["Ga", 0.3333, 1.0, 0.1705], ["Ga", 0.1667, 0.1667, 0.1705], ["Ga", 0.3333, 0.5, 0.1705], ["Ga", 0.5, 0.8333, 0.1705], ["Ga", 0.5, 0.3333, 0.1705], ["Ga", 0.6667, 0.6667, 0.1705], ["Ga", 0.8333, 1.0, 0.1705], ["Ga", 0.6667, 0.1667, 0.1705], ["Ga", 0.8333, 0.5, 0.1705], ["Ga", 0.0, 0.8333, 0.1705], ["Ga", 1.0, 0.3333, 0.1705], ["N", 0.0, 0.5, 0.1845], ["N", 0.1667, 0.8333, 0.1845], ["N", 0.0, 0.0, 0.1845], ["N", 0.1667, 0.3333, 0.1845], ["N", 0.3333, 0.6667, 0.1845], ["N", 0.3333, 0.1667, 0.1845], ["N", 0.5, 0.5, 0.1845], ["N", 0.6667, 0.8333, 0.1845], ["N", 0.5, 0.0, 0.1845], ["N", 0.6667, 0.3333, 0.1845], ["N", 0.8333, 0.6667, 0.1845], ["N", 0.8333, 0.1667, 0.1845], ["Ga", 0.0, 0.5, 0.2274], ["Ga", 0.1667, 0.8333, 0.2274], ["Ga", 0.0, 0.0, 0.2274], ["Ga", 0.1667, 0.3333, 0.2274], ["Ga", 0.3333, 0.6667, 0.2274], ["Ga", 0.3333, 0.1667, 0.2274], ["Ga", 0.5, 0.5, 0.2274], ["Ga", 0.6667, 0.8333, 0.2274], ["Ga", 0.5, 0.0, 0.2274], ["Ga", 0.6667, 0.3333, 0.2274], ["Ga", 0.8333, 0.6667, 0.2274], ["Ga", 0.8333, 0.1667, 0.2274], ["N", 0.1667, 0.6667, 0.2414], ["N", 0.3333, 1.0, 0.2414], ["N", 0.1667, 0.1667, 0.2414], ["N", 0.3333, 0.5, 0.2414], ["N", 0.5, 0.8333, 0.2414], ["N", 0.5, 0.3333, 0.2414], ["N", 0.6667, 0.6667, 0.2414], ["N", 0.8333, 1.0, 0.2414], ["N", 0.6667, 0.1667, 0.2414], ["N", 0.8333, 0.5, 0.2414], ["N", 0.0, 0.8333, 0.2414], ["N", 1.0, 0.3333, 0.2414], ["H", 0.3333, 1.0, 0.2637], ["H", 0.1667, 0.1667, 0.2637], ["H", 0.3333, 0.5, 0.2637], ["H", 0.5, 0.8333, 0.2637], ["H", 0.6667, 0.6667, 0.2637], ["H", 0.6667, 0.1667, 0.2637], ["H", 0.8333, 0.5, 0.2637], ["H", 0.0, 0.8333, 0.2637], ["H", 1.0, 0.3333, 0.2637], ["Al", 0.7102, 0.5467, 0.7641], ["O", 0.5439, 0.3266, 0.8142], ["O", 0.8122, 0.6241, 0.6537], ["Al", 0.5209, 0.3678, 0.9446], ["O", 0.2944, 0.4479, 0.7652], ["O", 0.6728, 0.02, 0.6964], ["O", 0.4745, 0.9694, 0.7476], ["O", 0.7233, 0.8434, 0.6529], ["O", 0.9083, 0.5613, 0.9077], ["Hf", 0.0065, 0.564, 0.7752], ["O", 0.3032, 0.2662, 0.8618], ["O", 0.6683, 0.1141, 0.8045], ["Hf", 0.3386, 0.8323, 0.7778], ["Al", 0.8763, 0.4533, 0.8396], ["Hf", 0.5312, 0.8524, 0.7203], ["Al", 0.5918, 0.4952, 0.8275], ["O", 0.646, 0.3348, 0.9627], ["N", 0.013, 0.4878, 0.6579], ["N", 0.8956, 0.6458, 0.7549], ["Al", 0.1635, 0.1787, 0.8388], ["Al", 0.0163, 0.3223, 0.6679], ["Hf", 0.9936, 0.8056, 0.7269], ["Hf", 0.1954, 0.1891, 0.6867], ["O", 0.0054, 0.0418, 0.8568], ["O", 0.1228, 0.1081, 0.915], ["O", 0.4848, 0.9768, 0.9588], ["Hf", 0.8534, 0.0125, 0.6795], ["O", 0.7693, 0.2281, 0.9065], ["O", 0.3259, 0.6474, 0.6526], ["O", 0.5283, 0.5173, 0.9624], ["O", 0.4791, 0.7967, 0.799], ["O", 0.048, 0.4485, 0.7447], ["O", 0.1981, 0.8987, 0.75], ["Al", 0.9718, 0.832, 0.9451], ["O", 0.341, 0.7689, 0.8502], ["O", 0.2084, 0.8385, 0.6516], ["O", 0.5073, 0.8221, 0.9035], ["Hf", 0.1073, 0.6537, 0.9275], ["O", 0.6442, 0.365, 0.7563], ["Al", 0.3678, 0.532, 0.6755], ["O", 0.4189, 0.506, 0.8132], ["N", 0.6121, 0.4088, 0.909], ["O", 0.0227, 0.0397, 0.6567], ["N", 0.3284, 0.6653, 0.9557], ["N", 0.0057, 0.2078, 0.7004], ["O", 0.0167, 0.6677, 0.6998], ["O", 0.4937, 0.1622, 0.7029], ["Al", 0.8338, 0.9433, 0.8413], ["O", 0.2331, 0.5322, 0.7003], ["Hf", 0.1903, 0.0803, 0.7648], ["Al", 0.6374, 0.1628, 0.6814], ["Al", 0.8201, 0.0049, 0.9471], ["O", 0.2219, 0.5692, 0.9047], ["O", 0.8443, 0.0001, 0.8052], ["O", 0.6696, 0.4912, 0.7002], ["O", 0.9592, 0.9732, 0.9612], ["O", 0.3516, 0.4, 0.9163], ["Hf", 0.4827, 0.3395, 0.7255], ["O", 0.5547, 0.5338, 0.7464], ["O", 0.9687, 0.4834, 0.9569], ["N", 0.8726, 0.4075, 0.799], ["Hf", 0.5602, 0.2079, 0.7873], ["Hf", 0.7536, 0.6045, 0.8865], ["O", 0.5547, 0.5241, 0.8634], ["O", 0.5006, 0.0419, 0.6543], ["Al", 0.1816, 0.6612, 0.8304], ["O", 0.1459, 0.7432, 0.7988], ["O", 0.3739, 0.3815, 0.6931], ["Al", 0.2404, 0.4279, 0.8029], ["Hf", 0.1881, 0.677, 0.6778], ["Al", 0.7186, 0.1523, 0.8731], ["Al", 0.6739, 0.8382, 0.8909], ["O", 0.8155, 0.6872, 0.9604], ["O", 0.1819, 0.3507, 0.957], ["O", 0.4019, 0.1554, 0.7555], ["O", 0.2349, 0.8101, 0.904], ["O", 0.5456, 0.0896, 0.8625], ["O", 0.1024, 0.7964, 0.9581], ["Hf", 0.4989, 0.6323, 0.7783], ["Al", 0.4886, 0.8342, 0.9447], ["O", 0.7064, 0.985, 0.858], ["O", 0.8609, 0.1722, 0.6519], ["O", 0.0404, 0.5728, 0.8517], ["O", 0.5168, 0.6868, 0.6974], ["O", 0.2156, 0.0086, 0.7001], ["Hf", 0.678, 0.6632, 0.6792], ["Al", 0.9263, 0.2719, 0.7283], ["O", 0.8483, 0.8317, 0.7018], ["O", 0.3596, 0.6933, 0.7479], ["O", 0.5116, 0.5508, 0.6514], ["O", 0.9804, 0.9626, 0.7537], ["Al", 0.2317, 0.5149, 0.7383], ["O", 0.3546, 0.2256, 0.958], ["Hf", 0.7866, 0.3785, 0.9296], ["O", 0.4047, 0.9997, 0.8042], ["Al", 0.6581, 0.6824, 0.949], ["O", 0.6524, 0.6877, 0.9111], ["O", 0.8417, 0.2772, 0.8483], ["O", 0.9455, 0.8189, 0.907], ["Al", 0.2287, 0.2419, 0.9363], ["O", 0.8768, 0.1629, 0.7603], ["O", 0.6678, 0.6146, 0.7961], ["Al", 0.3298, 0.0035, 0.6697], ["Hf", 0.838, 0.4813, 0.6815], ["O", 0.1809, 0.3429, 0.6541], ["O", 0.6971, 0.316, 0.656], ["O", 0.7617, 0.791, 0.8623], ["Al", 0.8328, 0.9807, 0.7663], ["O", 0.7662, 0.5229, 0.8464], ["O", 0.3103, 0.1441, 0.6537], ["O", 0.6665, 0.8521, 0.7516], ["O", 0.245, 0.2193, 0.7318], ["Al", 0.9857, 0.9889, 0.895], ["Al", 0.2853, 0.5071, 0.9341], ["Al", 0.44, 0.3801, 0.8844], ["O", 0.8254, 0.982, 0.9085], ["Al", 0.3325, 0.7443, 0.8889], ["O", 0.8387, 0.1577, 0.9609], ["Al", 0.3596, 0.0097, 0.7257], ["Hf", 0.5194, 0.9564, 0.833], ["N", 0.6546, 0.8408, 0.9593], ["Hf", 0.8799, 0.2273, 0.8066], ["O", 0.3474, 0.8653, 0.6997], ["O", 0.8104, 0.3054, 0.705], ["O", 0.1921, 0.5564, 0.8019], ["O", 0.1986, 0.1226, 0.8052], ["O", 0.0949, 0.2819, 0.8188]]}, "structure_after_r2scan": {"lattice_angstrom": [[9.567, 5.524, 0.0], [-9.567, 5.524, 0.0], [0.0, 0.0, 45.694]], "sites_fractional": [["Ga", 0.0061, 0.4997, 0.616], ["Ga", 0.1739, 0.8353, 0.6124], ["Ga", 0.0086, 0.0065, 0.616], ["Ga", 0.1752, 0.3363, 0.6129], ["Ga", 0.3387, 0.6672, 0.613], ["Ga", 0.3371, 0.1688, 0.6139], ["Ga", 0.5067, 0.5056, 0.6129], ["Ga", 0.6762, 0.8351, 0.6138], ["Ga", 0.5054, 0.0052, 0.6149], ["Ga", 0.6736, 0.3316, 0.6159], ["Ga", 0.8373, 0.6638, 0.6141], ["Ga", 0.839, 0.1676, 0.6119], ["N", 0.1701, 0.6662, 0.5997], ["N", 0.3394, 0.0035, 0.5993], ["N", 0.1717, 0.1689, 0.5996], ["N", 0.339, 0.5017, 0.5988], ["N", 0.5075, 0.8375, 0.6015], ["N", 0.5077, 0.3362, 0.6017], ["N", 0.6748, 0.6693, 0.5991], ["N", 0.8415, 0.0017, 0.5996], ["N", 0.6718, 0.1676, 0.5998], ["N", 0.8388, 0.498, 0.6006], ["N", 0.0042, 0.8359, 0.6019], ["N", 0.0071, 0.3359, 0.5997], ["Ga", 0.1663, 0.6657, 0.5573], ["Ga", 0.3345, 0.0007, 0.557], ["Ga", 0.1668, 0.1666, 0.5572], ["Ga", 0.3338, 0.5, 0.5567], ["Ga", 0.5013, 0.8345, 0.5578], ["Ga", 0.5014, 0.3337, 0.558], ["Ga", 0.6679, 0.6672, 0.5569], ["Ga", 0.8348, 0.0001, 0.5572], ["Ga", 0.6669, 0.1669, 0.5573], ["Ga", 0.8341, 0.4993, 0.5578], ["Ga", 0.0001, 0.834, 0.558], ["Ga", 0.0013, 0.3345, 0.5572], ["N", 0.0, 0.5, 0.5432], ["N", 0.1667, 0.8333, 0.5432], ["N", 0.0, 0.0, 0.5432], ["N", 0.1667, 0.3333, 0.5432], ["N", 0.3333, 0.6667, 0.5432], ["N", 0.3333, 0.1667, 0.5432], ["N", 0.5, 0.5, 0.5432], ["N", 0.6667, 0.8333, 0.5432], ["N", 0.5, 0.0, 0.5432], ["N", 0.6667, 0.3333, 0.5432], ["N", 0.8333, 0.6667, 0.5432], ["N", 0.8333, 0.1667, 0.5432], ["Ga", 0.0, 0.5, 0.5004], ["Ga", 0.1667, 0.8333, 0.5004], ["Ga", 0.0, 0.0, 0.5004], ["Ga", 0.1667, 0.3333, 0.5004], ["Ga", 0.3333, 0.6667, 0.5004], ["Ga", 0.3333, 0.1667, 0.5004], ["Ga", 0.5, 0.5, 0.5004], ["Ga", 0.6667, 0.8333, 0.5004], ["Ga", 0.5, 0.0, 0.5004], ["Ga", 0.6667, 0.3333, 0.5004], ["Ga", 0.8333, 0.6667, 0.5004], ["Ga", 0.8333, 0.1667, 0.5004], ["N", 0.1667, 0.6667, 0.4863], ["N", 0.3333, 1.0, 0.4863], ["N", 0.1667, 0.1667, 0.4863], ["N", 0.3333, 0.5, 0.4863], ["N", 0.5, 0.8333, 0.4863], ["N", 0.5, 0.3333, 0.4863], ["N", 0.6667, 0.6667, 0.4863], ["N", 0.8333, 1.0, 0.4863], ["N", 0.6667, 0.1667, 0.4863], ["N", 0.8333, 0.5, 0.4863], ["N", 0.0, 0.8333, 0.4863], ["N", 1.0, 0.3333, 0.4863], ["Ga", 0.1667, 0.6667, 0.4435], ["Ga", 0.3333, 1.0, 0.4435], ["Ga", 0.1667, 0.1667, 0.4435], ["Ga", 0.3333, 0.5, 0.4435], ["Ga", 0.5, 0.8333, 0.4435], ["Ga", 0.5, 0.3333, 0.4435], ["Ga", 0.6667, 0.6667, 0.4435], ["Ga", 0.8333, 1.0, 0.4435], ["Ga", 0.6667, 0.1667, 0.4435], ["Ga", 0.8333, 0.5, 0.4435], ["Ga", 0.0, 0.8333, 0.4435], ["Ga", 1.0, 0.3333, 0.4435], ["N", 0.0, 0.5, 0.4295], ["N", 0.1667, 0.8333, 0.4295], ["N", 0.0, 0.0, 0.4295], ["N", 0.1667, 0.3333, 0.4295], ["N", 0.3333, 0.6667, 0.4295], ["N", 0.3333, 0.1667, 0.4295], ["N", 0.5, 0.5, 0.4295], ["N", 0.6667, 0.8333, 0.4295], ["N", 0.5, 0.0, 0.4295], ["N", 0.6667, 0.3333, 0.4295], ["N", 0.8333, 0.6667, 0.4295], ["N", 0.8333, 0.1667, 0.4295], ["Ga", 0.0, 0.5, 0.3867], ["Ga", 0.1667, 0.8333, 0.3867], ["Ga", 0.0, 0.0, 0.3867], ["Ga", 0.1667, 0.3333, 0.3867], ["Ga", 0.3333, 0.6667, 0.3867], ["Ga", 0.3333, 0.1667, 0.3867], ["Ga", 0.5, 0.5, 0.3867], ["Ga", 0.6667, 0.8333, 0.3867], ["Ga", 0.5, 0.0, 0.3867], ["Ga", 0.6667, 0.3333, 0.3867], ["Ga", 0.8333, 0.6667, 0.3867], ["Ga", 0.8333, 0.1667, 0.3867], ["N", 0.1667, 0.6667, 0.3727], ["N", 0.3333, 1.0, 0.3727], ["N", 0.1667, 0.1667, 0.3727], ["N", 0.3333, 0.5, 0.3727], ["N", 0.5, 0.8333, 0.3727], ["N", 0.5, 0.3333, 0.3727], ["N", 0.6667, 0.6667, 0.3727], ["N", 0.8333, 1.0, 0.3727], ["N", 0.6667, 0.1667, 0.3727], ["N", 0.8333, 0.5, 0.3727], ["N", 0.0, 0.8333, 0.3727], ["N", 1.0, 0.3333, 0.3727], ["H", 0.3333, 1.0, 0.3503], ["H", 0.1667, 0.1667, 0.3503], ["H", 0.3333, 0.5, 0.3503], ["H", 0.5, 0.8333, 0.3503], ["H", 0.6667, 0.6667, 0.3503], ["H", 0.6667, 0.1667, 0.3503], ["H", 0.8333, 0.5, 0.3503], ["H", 0.0, 0.8333, 0.3503], ["H", 1.0, 0.3333, 0.3503], ["Ga", 0.9912, 0.4955, 0.9976], ["Ga", 0.1582, 0.8279, 0.9984], ["Ga", 0.99, 0.9966, 0.002], ["Ga", 0.161, 0.335, 0.9987], ["Ga", 0.3277, 0.6643, 0.9974], ["Ga", 0.3303, 0.1693, 0.9988], ["Ga", 0.4959, 0.5003, 0.0033], ["Ga", 0.6576, 0.836, 0.0013], ["Ga", 0.4946, 0.9975, 0.9977], ["Ga", 0.6606, 0.3301, 0.0028], ["Ga", 0.8262, 0.6652, 0.0017], ["Ga", 0.8289, 0.1658, 0.0], ["N", 0.1593, 0.6628, 0.0124], ["N", 0.3254, 0.9992, 0.0116], ["N", 0.1611, 0.1664, 0.0124], ["N", 0.3273, 0.4982, 0.0139], ["N", 0.4897, 0.8304, 0.0148], ["N", 0.4937, 0.3314, 0.0153], ["N", 0.6623, 0.6688, 0.0153], ["N", 0.8271, 0.9991, 0.0156], ["N", 0.6607, 0.1633, 0.0141], ["N", 0.8291, 0.4996, 0.014], ["N", 0.9957, 0.8317, 0.0144], ["N", 0.9967, 0.3343, 0.0134], ["Ga", 0.166, 0.666, 0.0556], ["Ga", 0.3326, 0.9997, 0.0555], ["Ga", 0.1665, 0.1674, 0.0561], ["Ga", 0.3319, 0.5004, 0.0566], ["Ga", 0.4981, 0.8328, 0.0566], ["Ga", 0.4989, 0.3327, 0.0575], ["Ga", 0.6666, 0.6678, 0.0575], ["Ga", 0.8321, 0.9999, 0.0574], ["Ga", 0.6656, 0.1649, 0.0566], ["Ga", 0.8339, 0.5003, 0.0568], ["Ga", 0.0002, 0.8332, 0.057], ["Ga", 0.9998, 0.3338, 0.0562], ["N", 0.0, 0.5, 0.0708], ["N", 0.1667, 0.8333, 0.0708], ["N", 0.0, 0.0, 0.0708], ["N", 0.1667, 0.3333, 0.0708], ["N", 0.3333, 0.6667, 0.0708], ["N", 0.3333, 0.1667, 0.0708], ["N", 0.5, 0.5, 0.0708], ["N", 0.6667, 0.8333, 0.0708], ["N", 0.5, 0.0, 0.0708], ["N", 0.6667, 0.3333, 0.0708], ["N", 0.8333, 0.6667, 0.0708], ["N", 0.8333, 0.1667, 0.0708], ["Ga", 0.0, 0.5, 0.1137], ["Ga", 0.1667, 0.8333, 0.1137], ["Ga", 0.0, 0.0, 0.1137], ["Ga", 0.1667, 0.3333, 0.1137], ["Ga", 0.3333, 0.6667, 0.1137], ["Ga", 0.3333, 0.1667, 0.1137], ["Ga", 0.5, 0.5, 0.1137], ["Ga", 0.6667, 0.8333, 0.1137], ["Ga", 0.5, 0.0, 0.1137], ["Ga", 0.6667, 0.3333, 0.1137], ["Ga", 0.8333, 0.6667, 0.1137], ["Ga", 0.8333, 0.1667, 0.1137], ["N", 0.1667, 0.6667, 0.1277], ["N", 0.3333, 1.0, 0.1277], ["N", 0.1667, 0.1667, 0.1277], ["N", 0.3333, 0.5, 0.1277], ["N", 0.5, 0.8333, 0.1277], ["N", 0.5, 0.3333, 0.1277], ["N", 0.6667, 0.6667, 0.1277], ["N", 0.8333, 1.0, 0.1277], ["N", 0.6667, 0.1667, 0.1277], ["N", 0.8333, 0.5, 0.1277], ["N", 0.0, 0.8333, 0.1277], ["N", 1.0, 0.3333, 0.1277], ["Ga", 0.1667, 0.6667, 0.1705], ["Ga", 0.3333, 1.0, 0.1705], ["Ga", 0.1667, 0.1667, 0.1705], ["Ga", 0.3333, 0.5, 0.1705], ["Ga", 0.5, 0.8333, 0.1705], ["Ga", 0.5, 0.3333, 0.1705], ["Ga", 0.6667, 0.6667, 0.1705], ["Ga", 0.8333, 1.0, 0.1705], ["Ga", 0.6667, 0.1667, 0.1705], ["Ga", 0.8333, 0.5, 0.1705], ["Ga", 0.0, 0.8333, 0.1705], ["Ga", 1.0, 0.3333, 0.1705], ["N", 0.0, 0.5, 0.1845], ["N", 0.1667, 0.8333, 0.1845], ["N", 0.0, 0.0, 0.1845], ["N", 0.1667, 0.3333, 0.1845], ["N", 0.3333, 0.6667, 0.1845], ["N", 0.3333, 0.1667, 0.1845], ["N", 0.5, 0.5, 0.1845], ["N", 0.6667, 0.8333, 0.1845], ["N", 0.5, 0.0, 0.1845], ["N", 0.6667, 0.3333, 0.1845], ["N", 0.8333, 0.6667, 0.1845], ["N", 0.8333, 0.1667, 0.1845], ["Ga", 0.0, 0.5, 0.2274], ["Ga", 0.1667, 0.8333, 0.2274], ["Ga", 0.0, 0.0, 0.2274], ["Ga", 0.1667, 0.3333, 0.2274], ["Ga", 0.3333, 0.6667, 0.2274], ["Ga", 0.3333, 0.1667, 0.2274], ["Ga", 0.5, 0.5, 0.2274], ["Ga", 0.6667, 0.8333, 0.2274], ["Ga", 0.5, 0.0, 0.2274], ["Ga", 0.6667, 0.3333, 0.2274], ["Ga", 0.8333, 0.6667, 0.2274], ["Ga", 0.8333, 0.1667, 0.2274], ["N", 0.1667, 0.6667, 0.2414], ["N", 0.3333, 1.0, 0.2414], ["N", 0.1667, 0.1667, 0.2414], ["N", 0.3333, 0.5, 0.2414], ["N", 0.5, 0.8333, 0.2414], ["N", 0.5, 0.3333, 0.2414], ["N", 0.6667, 0.6667, 0.2414], ["N", 0.8333, 1.0, 0.2414], ["N", 0.6667, 0.1667, 0.2414], ["N", 0.8333, 0.5, 0.2414], ["N", 0.0, 0.8333, 0.2414], ["N", 1.0, 0.3333, 0.2414], ["H", 0.3333, 1.0, 0.2637], ["H", 0.1667, 0.1667, 0.2637], ["H", 0.3333, 0.5, 0.2637], ["H", 0.5, 0.8333, 0.2637], ["H", 0.6667, 0.6667, 0.2637], ["H", 0.6667, 0.1667, 0.2637], ["H", 0.8333, 0.5, 0.2637], ["H", 0.0, 0.8333, 0.2637], ["H", 1.0, 0.3333, 0.2637], ["Al", 0.7065, 0.5466, 0.7651], ["O", 0.5385, 0.3224, 0.8137], ["O", 0.8133, 0.6252, 0.6542], ["Al", 0.5157, 0.3623, 0.9447], ["O", 0.2894, 0.4479, 0.7662], ["O", 0.6739, 0.0206, 0.6967], ["O", 0.478, 0.9743, 0.7477], ["O", 0.7243, 0.8454, 0.6532], ["O", 0.9009, 0.5529, 0.9073], ["Hf", 0.0015, 0.5551, 0.7763], ["O", 0.2985, 0.2591, 0.8622], ["O", 0.6654, 0.1071, 0.805], ["Hf", 0.3369, 0.8373, 0.7772], ["Al", 0.8675, 0.4468, 0.8395], ["Hf", 0.5326, 0.8542, 0.7208], ["Al", 0.5801, 0.4886, 0.8277], ["O", 0.6414, 0.3301, 0.9628], ["N", 0.0136, 0.4894, 0.6582], ["N", 0.8937, 0.6442, 0.7566], ["Al", 0.1589, 0.1707, 0.8391], ["Al", 0.016, 0.3226, 0.6681], ["Hf", 0.9903, 0.8018, 0.7285], ["Hf", 0.1987, 0.1929, 0.6869], ["O", 0.001, 0.0331, 0.857], ["O", 0.117, 0.1044, 0.9151], ["O", 0.4834, 0.9723, 0.9589], ["Hf", 0.8548, 0.0122, 0.6799], ["O", 0.7649, 0.22, 0.9068], ["O", 0.3264, 0.6492, 0.653], ["O", 0.5255, 0.5127, 0.9626], ["O", 0.47, 0.7913, 0.7994], ["O", 0.0453, 0.446, 0.7449], ["O", 0.1985, 0.8998, 0.7502], ["Al", 0.9678, 0.8257, 0.9452], ["O", 0.3348, 0.7629, 0.8504], ["O", 0.2099, 0.8403, 0.6521], ["O", 0.5027, 0.8143, 0.9036], ["Hf", 0.1008, 0.6468, 0.9272], ["O", 0.6442, 0.3672, 0.7561], ["Al", 0.3697, 0.5356, 0.6759], ["O", 0.4119, 0.4999, 0.8141], ["N", 0.606, 0.4013, 0.9089], ["O", 0.0232, 0.0409, 0.6568], ["N", 0.3257, 0.6604, 0.9558], ["N", 0.0071, 0.2086, 0.7007], ["O", 0.0183, 0.6674, 0.701], ["O", 0.4984, 0.1651, 0.7032], ["Al", 0.8298, 0.9361, 0.8412], ["O", 0.2338, 0.5338, 0.7007], ["Hf", 0.1916, 0.0815, 0.7647], ["Al", 0.6403, 0.1644, 0.6816], ["Al", 0.8172, 0.9994, 0.947], ["O", 0.216, 0.5625, 0.9047], ["O", 0.8413, 0.9954, 0.8053], ["O", 0.6721, 0.4953, 0.701], ["O", 0.9553, 0.9667, 0.9614], ["O", 0.3474, 0.3951, 0.9166], ["Hf", 0.4835, 0.3418, 0.7258], ["O", 0.5514, 0.5336, 0.7471], ["O", 0.9632, 0.4783, 0.957], ["N", 0.8582, 0.3964, 0.7986], ["Hf", 0.5663, 0.2104, 0.7871], ["Hf", 0.7485, 0.5982, 0.8861], ["O", 0.5466, 0.5192, 0.8639], ["O", 0.5025, 0.0435, 0.6545], ["Al", 0.1763, 0.6572, 0.8303], ["O", 0.1464, 0.7394, 0.7983], ["O", 0.3763, 0.3853, 0.693], ["Al", 0.233, 0.4199, 0.8038], ["Hf", 0.1898, 0.6795, 0.6785], ["Al", 0.7159, 0.1461, 0.8731], ["Al", 0.6696, 0.8315, 0.8906], ["O", 0.8119, 0.6823, 0.9606], ["O", 0.1782, 0.3471, 0.9573], ["O", 0.4038, 0.1574, 0.7558], ["O", 0.2317, 0.8042, 0.9046], ["O", 0.5433, 0.0847, 0.863], ["O", 0.098, 0.7899, 0.9584], ["Hf", 0.4919, 0.6288, 0.7793], ["Al", 0.4851, 0.8291, 0.9446], ["O", 0.7032, 0.9789, 0.858], ["O", 0.8602, 0.1725, 0.6522], ["O", 0.0303, 0.5736, 0.8506], ["O", 0.5178, 0.6882, 0.6978], ["O", 0.2233, 0.0153, 0.7004], ["Hf", 0.6789, 0.6648, 0.6796], ["Al", 0.9252, 0.2699, 0.7285], ["O", 0.849, 0.8318, 0.7024], ["O", 0.3567, 0.6936, 0.7482], ["O", 0.5128, 0.5535, 0.6516], ["O", 0.9805, 0.9624, 0.7541], ["Al", 0.2298, 0.5149, 0.7387], ["O", 0.3496, 0.2215, 0.9583], ["Hf", 0.7786, 0.3707, 0.9292], ["O", 0.4039, 0.0003, 0.8043], ["Al", 0.6546, 0.6768, 0.9488], ["O", 0.6496, 0.6822, 0.9111], ["O", 0.8393, 0.2735, 0.8487], ["O", 0.9439, 0.8138, 0.9072], ["Al", 0.2235, 0.2375, 0.9364], ["O", 0.8755, 0.161, 0.7605], ["O", 0.6614, 0.6122, 0.7971], ["Al", 0.3326, 0.0066, 0.6699], ["Hf", 0.8391, 0.483, 0.6823], ["O", 0.1814, 0.3444, 0.6543], ["O", 0.6988, 0.3184, 0.6564], ["O", 0.757, 0.7835, 0.8621], ["Al", 0.833, 0.9795, 0.7665], ["O", 0.7554, 0.5133, 0.8465], ["O", 0.3124, 0.1464, 0.6536], ["O", 0.6663, 0.8536, 0.7519], ["O", 0.2473, 0.2233, 0.732], ["Al", 0.9823, 0.9829, 0.8951], ["Al", 0.2802, 0.5021, 0.9342], ["Al", 0.4352, 0.3734, 0.8847], ["O", 0.8212, 0.9742, 0.9085], ["Al", 0.328, 0.7379, 0.8889], ["O", 0.8372, 0.1521, 0.961], ["Al", 0.3637, 0.0147, 0.7257], ["Hf", 0.5129, 0.9519, 0.8332], ["N", 0.6515, 0.8358, 0.9593], ["Hf", 0.8755, 0.2206, 0.8072], ["O", 0.3498, 0.8673, 0.7002], ["O", 0.8111, 0.3054, 0.7052], ["O", 0.1742, 0.5394, 0.8035], ["O", 0.1949, 0.1193, 0.8051], ["O", 0.0888, 0.2727, 0.8199]]}, "definitions": "The barrier for holes is the channel's valence edge less the insulator's, and that for electrons is the insulator's conduction edge less the channel's. By our own rule, the glass's valence edge passes over one filled level for every 20 anions, which in oxides usually puts it 0.2 to 0.7 eV under the highest, and with nitrogen can put it further. Its conduction edge passes over up to as many empty levels that are spread over fewer than ten atoms.", "run_times": ["r²SCAN and HSE06 on the channel's crystal (4 atoms): 11 s on 16 vCPUs (Intel Xeon).", "melt, quench and vibrations of the glass with PET-MAD, 6 runs (118 atoms): 2,426 to 2,753 s each on 4 vCPUs (AMD EPYC).", "r²SCAN relaxation of the glass in the DFT code, 6 runs (118 atoms): 127 to 663 s each on 16 vCPUs (AMD EPYC, Intel Xeon).", "levels of the glass in the DFT code, once with HSE06 and twice with dielectric-dependent PBE0, 6 runs (118 atoms): 351 to 636 s each on 16 vCPUs (AMD EPYC, Intel Xeon).", "melt and quench of the insulator on the channel with PET-MAD, 10 runs (295 atoms): 734 to 1,758 s each on 16 vCPUs (AMD EPYC, Intel Xeon).", "r²SCAN relaxation of the stack in the DFT code, 10 runs (385 atoms): 354 to 720 s each on 16 vCPUs (AMD EPYC, Intel Xeon)."]}